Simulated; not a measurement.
{"property": "formation energy and charge levels of a defect in a 2D semiconductor or insulator", "host": "monolayer GaTe (GaSe type)", "formula": "GaTe", "defect": "Al on a site of Ga", "symbol": "Al_Ga", "series": ["Atoms on a site of Ga, in monolayer GaTe, with what is put in changing", "Monolayers with Al on the site of a cation, with the host changing"], "method": "Plane-wave PAW DFT in our DFT code, on a free-standing monolayer that repeats only in its plane, with no symmetry and no vibrations. r²SCAN+rVV10 made 53 rough relaxations in a cell of 36 sites at one k-point, from different sites, remade bonds, random moves and net spins, and from the lowest neutral shapes among 120 relaxations in the learned potential PET-MAD and in another. r²SCAN+rVV10 relaxed the lowest few at each charge in the main cell of 144 sites at Γ, and HSE06, which has no dispersion here, relaxed the lowest few of those, and each charge's shape at the next. r²SCAN+rVV10 also tried HSE06's lowest. rev-vdW-DF2 relaxed only r²SCAN+rVV10's lowest, or failing that HSE06's. Each of these three functionals has its own lattice, which is held. Forces were brought under 0.025 eV/Å. The charges from −2 to +2 were tried. The screened hybrid is a single point on HSE06's structure. It is r²SCAN with a share of exact exchange that follows the sheet's calculated screening, from 11% at short range to 100% at long range. Spin–orbit coupling is only in the values that name it, which are single points with any moment along the normal. Each listed charge's lowest state in the main cell was tested by our DFT code's search for lower electronic states. A charged cell is corrected to a lone defect by our own form of the dielectric-slab correction (after Komsa and others, Phys. Rev. X 4, 031044), with r²SCAN+rVV10's static polarisabilities and the far atoms' potentials.", "lab_check_and_known_error": "This kind missed its lab check for levels, sites and ionisation energies, and passed it for the type of doping. The levels were measured by tunnelling in Mo and W dichalcogenides on substrates, while these sheets are free, and are themselves uncertain by 0.1 to 0.35 eV. With spin–orbit shifts added, HSE06's one-electron levels missed 21 measured depths by 0.30 eV on average (14% of the gap, against a mark of 10%), mostly by being shallower, and ordered 87% of clearly different pairs rightly. Its charge transition levels missed 12 by 0.29 eV (15%), the screened hybrid's by 0.27 (14%), and both ordered only 55% rightly. HSE06 had the measured type of doping in 24 of 26 cases, and the site, shape or spin in 10 of 14, some of them measured on thicker crystals, and two hosts' ionisation energies missed by 3% on average. Before doubtful measurements were set aside those were 25 of 29, 10 of 15 and, for three hosts, 6%. No formation energy was checked against a measurement. In r²SCAN+rVV10, and mostly in Mo and W dichalcogenides, a cell about twice as large moved formation energies and levels by 0.02 eV on average (under 1% of the mean energy or gap), though a shallow carrier's can move by 0.2. In that functional VASP repeated 49 formation energies to 0.02 eV on average (0.7% of their mean size), and 99 levels to under 0.01 eV (0.3% of the gap). In 59 cases from across this kind, a search with three times the starts found an HSE06 state that was over 0.1 eV lower (4% of a typical gap) at 10 of 195 charges, by up to 0.85 eV, though at none in a Mo or W dichalcogenide.", "definitions": "A defect counts as named while its guests stay near their sites and no other atom leaves its own by most of a bond. Other defects of the same atoms, such as swaps, weren't searched in full. Charge transition levels are thermodynamic, between the lowest shapes and spins found at each charge, and include the weakly screened energy of charging a sheet in vacuum. Of the band gaps, only the screened hybrid's and G₀W₀'s have that energy too, so a level just beyond another method's edge (a negative depth) can be inside a free sheet's gap. The screened hybrid's depths can be a few tenths of an eV too large, as its gap is mostly wider than G₀W₀'s and lacks spin–orbit coupling. A substrate or a dielectric would narrow the gap, and make donors and acceptors shallower. A carrier spreads over the cell if its mean weight on the outer half of the atoms is over 60% of that on all. A charge that is only such a carrier isn't counted, and a method that doesn't hold a charge has no value for its levels. A defect that is positive at mid-gap acts as a donor, and one that is negative as an acceptor, while a neutral one may still be a deep trap. There two charges are given where a level lies within 0.1 eV, and a neutral defect's spread carrier counts as given up. The screening length is 2π times the in-plane polarisability. One-electron levels are Kohn–Sham eigenvalues above that method's valence band, aligned by the far atoms with no charge correction. They're among the ten bands on either side of the last filled one, less those that spread over the cell. Without spin or spin–orbit coupling each holds two electrons. HSE06's solid reservoirs have r²SCAN+rVV10's cells, which are scaled to its own minimum unless they hold layers, chains or molecules. In a limit that is rich in one of the host's elements, the monolayer sets the other's, and no further compound is considered. A method in which the monolayer is unstable against its elements has no such limits. Heights count from the bent sheet, and nearest atoms are in Å from the defect's middle, with z along the normal. Moments are Hirshfeld's. A small v is a vacancy.", "notes": ["At the charge +2, r²SCAN+rVV10 didn't hold a further hole at the defect.", "At the charge -1, r²SCAN+rVV10 didn't hold a further electron at the defect.", "At the charge -2, r²SCAN+rVV10 didn't hold a further electron at the defect.", "In the screened hybrid the charge +1 isn't listed as stable, since it's the lowest only at Fermi levels where the perfect sheet itself traps carriers, or within 0.05 eV of those."], "host_values": {"lattice_constants_Å": {"HSE06": [4.091], "r²SCAN+rVV10": [4.064], "rev-vdW-DF2": [4.107]}, "bonds_in_HSE06_Å": {"Ga–Ga": [2.45], "Ga–Te": [2.67]}, "band_gap_eV": {"HSE06": 2.17, "screened hybrid": 2.83, "r²SCAN+rVV10": 1.85, "rev-vdW-DF2": 1.45, "r²SCAN+rVV10 with spin–orbit coupling": 1.71, "G₀W₀ from r²SCAN, on HSE06's structure": 2.87}, "valence_band_from_the_vacuum_eV": {"HSE06": -5.73, "screened hybrid": -6.09, "r²SCAN+rVV10": -5.54, "rev-vdW-DF2": -5.5, "r²SCAN+rVV10 with spin–orbit coupling": -5.41}, "static_screening_length_in_r²SCAN+rVV10_Å": 44.5, "carriers_trapped_by_the_perfect_sheet": {"about": "In the same cells and methods, the sheet with no defect was searched for a pair of holes or of electrons that traps itself, from joined atoms and broken bonds, and in HSE06 for a single carrier, from a few distortions. A positive depth means that they are lower trapped than in the band, and a negative one that the state is metastable. No barrier to trapping was calculated, and none of this was checked against a measurement.", "states": [{"carriers": "a hole", "structure_in_HSE06": "No bond is made or broken. The largest moment is 0.07 μB, on Te.", "transition": "(+1/0)", "above_the_valence_band_eV": {"HSE06": -0.29, "screened hybrid": 0.07}}]}, "formation_energy_eV_per_formula_unit": {"HSE06": -0.93, "r²SCAN+rVV10": -0.72, "rev-vdW-DF2": -0.58}}, "formation_energy_when_neutral_eV": {"from fcc Al and solid Ga (Cmce)": {"HSE06": -0.13, "r²SCAN+rVV10": -0.11, "rev-vdW-DF2": -0.18}, "on the two limits": "They are lower bounds, since a guest's own compounds with the host's elements may form first, which can raise them by several eV.", "Ga-rich, with Al from fcc Al": {"HSE06": -0.13, "r²SCAN+rVV10": -0.11, "rev-vdW-DF2": -0.18}, "Te-rich, with Al from fcc Al": {"HSE06": -1.06, "r²SCAN+rVV10": -0.83, "rev-vdW-DF2": -0.75}}, "charge_with_the_Fermi_level_at_mid_gap": {"HSE06": "0", "screened hybrid": "0", "r²SCAN+rVV10": "0", "rev-vdW-DF2": "0"}, "charges_stable_within_the_gap": {"HSE06": [0], "screened hybrid": [0]}, "charge_transition_levels": [{"transition": "(+1/0)", "from_the_vacuum_eV": {"HSE06": -6.02, "screened hybrid": -6.03}, "above_the_valence_band_eV": {"HSE06": -0.29, "screened hybrid": 0.06}, "below_the_conduction_band_eV": {"HSE06": 2.46, "screened hybrid": 2.78}, "notes_on_the_results": {"caution": ["In HSE06 and the screened hybrid the perfect sheet's own level for trapped holes is deeper than this one or within 0.2 eV of it, so in this step the defect holds them little better, if at all."]}}], "agreement_of_the_methods": "HSE06, r²SCAN+rVV10 and rev-vdW-DF2 agree on the sign of the formation energy from the elements, and span 0.07 eV, or 39% of the largest. HSE06, screened hybrid, r²SCAN+rVV10 and rev-vdW-DF2 agree on its charge at mid-gap. From the vacuum, the 2 functionals' (+1/0) levels span 0.01 eV, or 0% of HSE06's gap.", "states": [{"charge": 1, "method": "HSE06", "net_spin_μB": 1, "structure": "One Al lies 0.11 Å outwards from a site of Ga, with 1 Ga at 2.55 Å and 3 Te at 2.63 Å.", "largest_moments_μB": ["Te 0.07", "Te 0.07", "Ga 0.07", "Te 0.07", "Te 0.06", "Te 0.06", "Te 0.06"], "Bader_charges_e": ["Al +1.83"], "one_electron_levels_in_the_gap_eV": {"HSE06": ["0.11: down, empty, 62% on Te, 32% on Ga, 6% on Al"]}, "charge_correction_eV": 0.65, "nearest_atoms": ["Al 0.00 0.00 1.34", "Ga 0.00 0.00 -1.20", "Te 0.00 2.40 2.43", "Te 2.08 -1.20 2.43", "Te -2.08 -1.20 2.43", "Ga -2.09 3.58 1.23", "Ga 2.06 -3.60 1.23", "Ga -2.06 -3.60 1.23", "Ga -4.15 0.02 1.23"]}, {"charge": 0, "method": "HSE06", "net_spin_μB": 0, "structure": "One Al lies 0.09 Å outwards from a site of Ga, with 1 Ga at 2.49 Å and 3 Te at 2.65 Å.", "Bader_charges_e": ["Al +1.87"], "one_electron_levels_in_the_gap_eV": {"HSE06": [], "r²SCAN+rVV10 with spin–orbit coupling": []}, "nearest_atoms": ["Al 0.00 0.00 1.33", "Ga 0.00 0.00 -1.17", "Te 0.00 2.38 2.50", "Te 2.06 -1.19 2.50", "Te -2.06 -1.19 2.50", "Ga -2.05 3.54 1.22", "Ga -2.04 -3.55 1.22", "Ga 2.04 -3.55 1.22", "Ga 2.05 3.55 1.22", "Ga -4.09 0.01 1.22", "Ga 4.10 0.01 1.22"]}], "run_times": ["r²SCAN+rVV10 single point in our DFT code (36 atoms): 15 s on 4 vCPUs (AMD EPYC).", "r²SCAN+rVV10 rough relaxations of the search, up to eight in turn, in our DFT code, 13 runs (36 atoms): 22 to 1,433 s each on 4 vCPUs (AMD EPYC, Intel Xeon).", "relaxations with a learned potential, and not DFT (36 atoms): 8 s on one shared H100.", "relaxations with the learned potential PET-MAD, and not DFT (36 atoms): 53 s on 16 vCPUs (Intel Xeon).", "r²SCAN+rVV10 single point in our DFT code, 3 runs (144 atoms): 71 to 80 s each on 16 vCPUs (AMD EPYC).", "r²SCAN+rVV10 relaxation in our DFT code, 6 runs (144 atoms): 109 to 255 s each on 16 vCPUs (AMD EPYC).", "r²SCAN+rVV10 relaxation in our DFT code, in which at least one calculation stopped for want of memory (144 atoms): 156 s on 16 vCPUs (AMD EPYC).", "r²SCAN+rVV10 relaxation in our DFT code (144 atoms): 20 s on one H200.", "HSE06 single point in our DFT code (144 atoms): 19 s on one H200.", "HSE06 relaxation in our DFT code (144 atoms): 19 s on one H200.", "HSE06 relaxation in our DFT code (144 atoms): 31 s on one H100.", "HSE06 search for a lower electronic state in our DFT code (144 atoms): 52 s on one H100.", "screened hybrid single point in our DFT code (144 atoms): 62 s on one H200.", "screened hybrid single point with a search for a lower electronic state in our DFT code (144 atoms): 209 s on one H100.", "rev-vdW-DF2 single point in our DFT code (144 atoms): 58 s on 16 vCPUs (AMD EPYC).", "rev-vdW-DF2 relaxation with a search for a lower electronic state in our DFT code, 2 runs (144 atoms): 101 to 619 s each on 16 vCPUs (AMD EPYC, Intel Xeon).", "HSE06 search for a lower electronic state in our DFT code (144 atoms): 53 s on one H200.", "r²SCAN+rVV10 search for a lower electronic state in our DFT code, in which at least one calculation stopped for want of memory (144 atoms): 237 s on 16 vCPUs (AMD EPYC).", "r²SCAN+rVV10 search for a lower electronic state in our DFT code (144 atoms): 21 s on one H200.", "screened hybrid single point with a search for a lower electronic state in our DFT code (144 atoms): 81 s on one H200.", "r²SCAN+rVV10 spin–orbit single point in our DFT code (144 atoms): 23 s on one H200.", "r²SCAN+rVV10 spin–orbit single point with a search for a lower electronic state in our DFT code (144 atoms): 21 s on one H200."]}